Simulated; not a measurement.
{"formula": "Y2RuGa4Ge2", "space_group": "I4/mmm", "property": "orbital make-up of the electronic states", "method": {"name": "r²SCAN, with Löwdin's projections of the states", "program": "our DFT code", "known_error": "In our tests on 61 crystals, our DFT code and VASP agreed within 0.05 eV on a centre and 1 point on a share nine times in ten, but another choice of orbitals often changes a share by 10 to 60% of itself, and typically moves a centre by 0.1 eV, or by 0.3 for an early metal's d and 0.7 for a metal's p."}, "notes": ["Our DFT code projects the states on free atoms' orbitals, made orthogonal by Löwdin's method, and our own script averages over energy, so counts and shares are approximate.", "A shell's centre is the mean energy of the middle 80% of its filled states, over all its element's atoms, and its marks are the means around their 10% and 90% points. Its count includes its share of the bonds, so a formally empty shell has one too.", "Energies are from the Fermi level, and states are counted down to −12 eV, or −17 for Y 4d, Ga 4s, Ga 4p, Ge 4s and Ge 4p. A shell may have gaps between its marks, so its centre is a mean and needn't be a level. Weight in a distant band can pull a mark far out, and the centre too.", "Densities of states are of both spins, and are converged to about 5%, except beside narrow peaks and in dips. Those at the Fermi level are averaged over about 0.1 eV, so beside a steep edge they take in its tail.", "The rest of the states lies in shells that aren't named, such as most elements' outer s, or in no orbital, as between the atoms. Most metals' empty p shells aren't projected on, so their neighbours' counts and shares take in part of that weight.", "The d shell of Y is wide enough to take in part of the neighbours' states, so its weight in the filled states and at the Fermi level can be too high."], "structure": {"cell": {"a": 4.217, "c": 19.625}, "sites": [["Y", "4e", 0, 0, 0.1798], ["Ru", "2a", 0, 0, 0], ["Ga", "8g", 0, 0.5, 0.0685], ["Ge", "4e", 0, 0, 0.3305]], "relaxed_in": "r²SCAN", "starting_structure": "a calculated one, made by putting other elements into a structure from the Materials Project or the Crystallography Open Database and relaxing it with the learned potential PET-OMat"}, "values": {"filled_shells": {"Y 4d": {"electrons_per_atom": 2.2, "centre_eV": -2.6, "lower_mark_eV": -7.5, "upper_mark_eV": -0.5}, "Ru 4d": {"electrons_per_atom": 7.6, "centre_eV": -2.45, "lower_mark_eV": -5.1, "upper_mark_eV": -1.0}, "Ga 4s": {"electrons_per_atom": 1.0, "centre_eV": -6.73, "lower_mark_eV": -10.0, "upper_mark_eV": -2.9}, "Ga 4p": {"electrons_per_atom": 1.9, "centre_eV": -3.9, "lower_mark_eV": -8.9, "upper_mark_eV": -1.0}, "Ge 4s": {"electrons_per_atom": 1.4, "centre_eV": -8.4, "lower_mark_eV": -10.2, "upper_mark_eV": -5.3}, "Ge 4p": {"electrons_per_atom": 2.9, "centre_eV": -2.49, "lower_mark_eV": -5.8, "upper_mark_eV": -0.9}}, "states_at_the_fermi_level_per_eV_per_atom": 0.38, "mean_states_per_eV_per_atom_in_ranges_from_the_fermi_level": {"−1.5 to 0 eV": 0.48, "−0.3 to 0 eV": 0.37, "0 to 0.3 eV": 0.34, "0 to 1.5 eV": 0.3}, "shares_at_the_fermi_level_percent": {"Ga 4p": 31, "Y 4d": 29, "Ge 4p": 18, "Ru 4d": 14, "Ga 4s": 5, "Ge 4s": 1, "the rest": 3}, "states_at_the_fermi_level_per_eV_per_atom_of_its_element": {"Y 4d": 0.49, "Ru 4d": 0.46, "Ga 4s": 0.044, "Ga 4p": 0.26, "Ge 4s": 0.012, "Ge 4p": 0.3}}, "ground_state": {"method": "r²SCAN", "program": "our DFT code", "energy_above_hull_meV_per_atom": 13, "magnetic_order": "none"}, "notes_on_the_results": {"notes": ["Within 1.5 eV of the Fermi level the density of states, per eV and atom and averaged over about 0.1 eV, is highest (0.97) at −1.45 eV. Within 1.5 eV of the Fermi level it is lowest (0.18) at +1.45 eV."]}, "run_times": {"this_property": ["Our DFT code, r²SCAN single point with density of states (9 atoms, 9×9×9 k-mesh, 16×16×16 k-mesh for the density of states): 18 s on 16 vCPUs (AMD EPYC)."]}}